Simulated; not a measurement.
{"formula": "C11H13NO3S", "space_group": "P-1", "property": "refractive index and optical absorption", "method": {"name": "r²SCAN+rVV10 by independent particles, moved to HSE06's gap, without excitons, local fields, phonons or spin–orbit coupling", "program": "dft", "known_error": "In our tests on three crystals of molecules or rare-gas atoms the refractive index was 6 to 9% too high, partly because their relaxed cells are denser than the measured ones."}, "notes": ["Local fields, which are strong in a molecule or a molecular ion, would lower the index most along its bonds, and can halve the birefringence, though they hardly changed a carbonate's.", "The onsets rest on HSE06's gap, which is too narrow in such crystals, and leave out excitons, which lower a real edge and so take back much of that error, or reverse it. In our two tests, that gap lay 0.3 and 0.4 eV above the measured edge of absorption.", "Coordinates of k are in the reciprocal axes of the conventional cell.", "The remaining notes are on the crystal's structure and ground state.", "In a crystal of molecules, the gap in r²SCAN+rVV10 was typically 35 to 45% narrower than by G₀W₀ in our tests."], "caution": "Some of these results are doubtful; see the notes after them.", "structure": {"cell": {"a": 7.654, "b": 8.007, "c": 9.429, "alpha": 87.5, "beta": 84.93, "gamma": 63.02}, "sites": [["C", "2i", 0.0511, 0.1926, 0.0558], ["C", "2i", 0.1303, 0.0693, 0.1851], ["C", "2i", 0.1954, 0.3463, 0.7082], ["C", "2i", 0.196, 0.1872, 0.653], ["C", "2i", 0.229, 0.4685, 0.6156], ["C", "2i", 0.2362, 0.1471, 0.5089], ["C", "2i", 0.2667, 0.4338, 0.4689], ["C", "2i", 0.2763, 0.2675, 0.4143], ["C", "2i", 0.2914, 0.5768, 0.3796], ["C", "2i", 0.3216, 0.5469, 0.2194], ["C", "2i", 0.3316, 0.0464, 0.216], ["H", "2i", 0.0414, 0.3317, 0.0692], ["H", "2i", 0.0271, 0.1237, 0.2791], ["H", "2i", 0.0952, 0.7902, 0.9607], ["H", "2i", 0.1489, 0.1296, 0.9608], ["H", "2i", 0.1452, 0.9295, 0.1669], ["H", "2i", 0.1688, 0.0886, 0.7224], ["H", "2i", 0.1722, 0.3722, 0.8217], ["H", "2i", 0.1783, 0.5991, 0.1756], ["H", "2i", 0.2288, 0.5944, 0.6532], ["H", "2i", 0.237, 0.0208, 0.4721], ["H", "2i", 0.4002, 0.9352, 0.2934], ["H", "2i", 0.4032, 0.6182, 0.1686], ["H", "2i", 0.4291, 0.0079, 0.1189], ["O", "2i", 0.2812, 0.7208, 0.426], ["O", "2i", 0.352, 0.7618, 0.7778], ["O", "2i", 0.4391, 0.2842, 0.0249], ["N", "2i", 0.3203, 0.2228, 0.2687], ["S", "2i", 0.4542, 0.3092, 0.173]], "relaxed_in": "r²SCAN+rVV10", "starting_structure": "a measured one from the Crystallography Open Database"}, "values": {"refractive_index_at_long_wavelengths": 1.76, "electronic_permittivity": 3.11, "refractive_index_at_589_nm": 1.81, "refractive_index_at_589_nm_by_polarisation": {"at 31° from a": 1.59, "at 14° from c": 1.9, "at 9° from b": 1.94}, "birefringence_at_long_wavelengths": 0.291, "birefringence_at_589_nm": 0.352, "abbe_number": 18, "onset_of_direct_absorption_at_1_per_μm_eV": 3.61, "onset_above_band_gap_eV": 0.01, "onset_of_direct_absorption_at_10_per_μm_eV": 3.66, "direct_absorption_at_589_nm_per_μm": 0, "efficiency_of_an_ideal_solar_cell_0.5_μm_thick_by_direct_absorption_percent": 0.9}, "ground_state": {"method": "r²SCAN+rVV10", "program": "dft", "energy_above_hull_meV_per_atom": 207, "magnetic_order": "none"}, "notes_on_the_results": {"notes": ["Every transition is moved up by 0.80 eV, which makes the least direct gap 3.60 eV, as in HSE06. That is also its band gap, to within 0.02 eV.", "The transition across r²SCAN+rVV10's least direct gap, at the zone-boundary point k = (0.5, 0, 0.5), is forbidden or nearly so: its Kane energy 2|p|²/m is under 0.01 eV. The first transition at that point whose mean Kane energy is 1 eV or more lies 1.38 eV higher. But absorption is strong just above that gap, so the transition across the least direct gap doesn't describe the edge.", "Some polarisation reaches 1 per μm at 3.60 eV, but from 4.09 to 4.28 eV none does, and only at 5.42 eV do they all. The first polarisation lies at 9° from b and the last at 13° from a, 60° apart. In between, the strongest absorption falls back to 0.00 per μm, at 4.16 eV.", "Up to 11 eV, the mean ε₂, smoothed by 0.1 eV, has 5 peaks, of which the lowest in energy and the most prominent are 2.1 at 3.8 eV, 1.8 at 5.0 eV, 4.2 at 5.5 eV and 2.3 at 6.5 eV.", "A weaker band lies below the main absorption, and the onset at 1 per μm may be either's.", "The remaining notes are on the crystal's structure and ground state.", "Its volume ends 7% smaller than in the measured structure from which it began. The calculation leaves out thermal and zero-point expansion."]}, "run_times": {"this_property": ["HSE06 single point with band energies (58 atoms, 3×3×3 k-mesh, bands at 7 k-points): 27 s on 32 vCPUs (AMD EPYC).", "r²SCAN+rVV10 single point with independent-particle optics (58 atoms, 48 k-points, 217 bands, k·p interpolation between the k-points): 58 s on 16 vCPUs (AMD EPYC).", "r²SCAN+rVV10 single point with independent-particle optics (58 atoms, 48 k-points, 1 k-point for the optics, 79 empty bands): 37 s on 16 vCPUs (AMD EPYC).", "Together these used 40 vCPU-minutes."]}}